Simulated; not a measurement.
{"formula": "RuGe", "space_group": "P2_13", "property": "band gap", "method": {"name": "HSE06, without phonons or spin–orbit coupling, but for the values that name the coupling", "program": "dft", "known_error": "In our tests on 13 compounds of Ru, Rh or Os without moments, to which it gave under 2.3 eV, HSE06's gap was always wider than the measured one, by 0.35 eV on average."}, "notes": ["HSE06's band edges were sought on its k-mesh, at points where the ground state's bands lie at or near their edges, and where its own levels pointed to a narrower gap. So a place that symmetry doesn't fix is usually taken from those bands, and is only rough.", "The change that spin–orbit coupling makes to the gap is from HSE06 made self-consistent with it.", "Coordinates of k are in the reciprocal axes of the conventional cell."], "caution": "The crystal's structure or ground state is in some doubt; see the notes after the results.", "structure": {"cell": {"a": 4.854}, "sites": [["Ru", "4a", 0.3727, 0.3727, 0.3727], ["Ge", "4a", 0.6639, 0.6639, 0.6639]], "relaxed_in": "r²SCAN", "starting_structure": "a calculated one from the Materials Project"}, "values": {"band_gap_eV": 0.61, "gap_type": "indirect", "valence_top_at": "near k = (0.25, 0, 0)", "conduction_bottom_at": "near k = (0.38, 0.04, 0.02)", "least_direct_gap_eV": 0.7, "least_direct_gap_at": "near k = (0.32, 0, 0)", "band_gap_with_spin_orbit_eV": 0.51, "least_direct_gap_with_spin_orbit_eV": 0.59}, "measured": ["The measured band gap is 0.15 eV, at an unstated temperature, from transport properties, taken here to be of the form with space group P2_13 (Hohl et al., Journal of Alloys and Compounds, 1998).", "A measured gap includes the effects of vibrations and of spin–orbit coupling, which usually narrow it, and an optical one is lower again by the exciton's binding. Where the gap is indirect, a value that isn't said to be direct or indirect may be the lowest direct gap.", "Measured: band gap 0.15 eV (B20 cubic, ceramic, electrical resistivity)."], "ground_state": {"method": "r²SCAN", "program": "dft", "energy_above_hull_meV_per_atom": 7, "band_gap_eV": 0.18, "magnetic_order": "none"}, "notes_on_the_results": {"notes": ["At their nearest, the two edges' k-points lie 0.18 Å⁻¹ apart.", "The remaining notes are on the crystal's structure and ground state.", "Learned potentials relaxed some other structures of this formula and put them higher, and DFT didn't calculate them, so one may still be lower."]}, "run_times": {"this_property": ["HSE06 single point with band energies, 4 runs (8 atoms, 128 k-points): from 23 s (bands at 2 k-points) to 2.1 min (bands at 15 k-points) on 16 vCPUs, summing to 5.9 min.", "r²SCAN+SOC single point with band energies (8 atoms, 5×5×5 k-mesh, with a search for the band edges): 71 s on 16 vCPUs (Intel Xeon).", "HSE06+SOC single point with band energies, 3 runs (8 atoms, 128 k-points): from 4.9 min (bands at 4 k-points) to 29 min (bands at 14 k-points) on 16 vCPUs, summing to 43 min.", "Together these used 13 vCPU-hours."]}}